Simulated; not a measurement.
{"property": "binding energies and charge levels of a defect pair", "host": "zinc-blende ZnS", "formula": "ZnS", "space_group": "F-43m", "defect": "a vacancy of S next to a vacancy of S", "symbol": "v_S–v_S", "method": "The defects' values and the gaps are calculated by DFT, and not measured. The main ones are the hybrid HSE06's, with r²SCAN's beside them where those were obtained. The program is the DFT code, a plane-wave PAW code, at 420 eV, with one mean-value k-point in each supercell. In every functional the cell is held at r²SCAN's lattice, and the host's sites and the distances between them are r²SCAN's. At each charge r²SCAN relaxed many starts in the small cell (sites, bonds made or broken, spins and random moves), and the best of those in the main cell. HSE06 then relaxed the best few at the charges that might be stable, with further starts where a carrier might settle on one atom. Charged cells have Kumagai and Oba's correction (Phys. Rev. B 89, 195205), by our own code, with the static permittivity. Band edges are the perfect crystal's in the same functional, a hybrid's from a coarse mesh plus r²SCAN's change to a fine one, and they aren't shifted to the measured gap. As a check of the size, r²SCAN's lowest structures were relaxed again in the large cell. There is no spin–orbit coupling, dispersion term or vibrational energy. Each run's spin is collinear and fixed. Open shells with no net spin were tried only on dangling bonds in a covalent crystal, or where some moments had turned over by themselves. Holes on separate anions were mostly tried only with parallel spins, so their net spin is undecided.", "known_error": "Against 60 measured levels of pairs, most of them in Si and none a deep one in an oxide, this method's HSE06 missed by 0.09 eV on average and by at most 0.42, so close levels or spins may be in the wrong order, and 14 of the 60 came out metastable or at or beyond a band's edge. Against 18 measured binding energies HSE06 missed by 0.21 eV on average and by at most 0.74, nearly always binding too strongly. Other functionals' values weren't checked against measurements. Levels in wide-gap oxides and nitrides are probably less sure, since they move with the share of exact exchange. The large cell moved about 95% of r²SCAN's levels and bindings by 0.09 eV or less, though it tends to move a layered host's further. Searching 61 defects again, with three times the random moves, found a lower state in HSE06 for 5 of them, by 0.2 to 0.5 eV, and at 7 of 183 stable charges.", "definitions": "The two parts are nearest neighbours of their kinds of site, and an interstitial lies beside its partner or on an atom beside it. A binding energy is the separate parts' energy less the pair's, so it's positive where they attract. At a fixed charge the parts share it in the cheapest way that their counted states allow, which may leave a hole (h⁺) or an electron (e⁻) to the crystal. At a given Fermi level each has its own stable charge, and electrons come and go at that level. A neutral defect is the lowest of its neutral state and its charged ones with their carriers given to the crystal, at the band's edge or self-trapped. Each charge has the lowest sites, shape and spin that were found for it, so a level may join states on unlike sites. Levels are thermodynamic. Stable charges, structures and unlabelled values are HSE06's. A level at or just beyond an edge is of a localised state, and may lie inside the real gap, above all where HSE06's is too narrow. Another functional's values are for the same charges, from its own valence band, and may lie outside its own gap. They're left out where no such state was obtained in it, or its lowest isn't counted. A state isn't counted if a carrier has over 30% of its weight spread on the far half of the atoms, so shallow, hydrogen-like levels are missing, and such a donor or acceptor shows as charged across the gap. Nor is one in which the host breaks down at an extreme charge, by joining its anions with more holes than the parts bring or by further atoms leaving their sites, though most that have a milder charge's shape do count, as do most pairs with v_O at +2. Such states weren't searched in full. A state's energy is its cell's less the perfect cell's, with its electrons exchanged at the valence band's top and no reservoir for its atoms. Its nearest atoms are in Å from its middle. An atom's moment is the spin in its share of the cell, which can be a neighbour's dangling bond's. A small v is a vacancy.", "notes_with_values_in_HSE06_unless_they_name_another_method": ["Some of these results are doubtful; see the notes after them."], "band_gap_eV": {"HSE06": 3.37, "r2SCAN": 2.7}, "binding_energies": {"at_fixed_charge": [{"reaction": "v_S(+2) + v_S(+2) → v_S–v_S(+4)", "binding_eV": {"HSE06": -1.68, "r2SCAN": -1.6, "r2SCAN_in_the_large_cell": -1.58}}, {"reaction": "v_S(0) + v_S(+2) → v_S–v_S(+2)", "binding_eV": {"HSE06": 0.4, "r2SCAN": 0.42, "r2SCAN_in_the_large_cell": 0.41}}, {"reaction": "v_S(0) + v_S(0) → v_S–v_S(0)", "binding_eV": {"HSE06": 0.35, "r2SCAN": 0.39, "r2SCAN_in_the_large_cell": 0.4}}, {"reaction": "v_S(-1) + v_S(-1) → v_S–v_S(-2)", "binding_eV": {"HSE06": 0.8, "r2SCAN": 0.78, "r2SCAN_in_the_large_cell": 0.78}}], "by_fermi_level_in_HSE06": [{"fermi_level": "the valence band's top", "reaction": "v_S(+2) + v_S(+2) → v_S–v_S(+4)", "binding_eV": {"HSE06": -1.68}}, {"fermi_level": "mid-gap", "reaction": "v_S(0) + v_S(0) → v_S–v_S(0)", "binding_eV": {"HSE06": 0.35}}, {"fermi_level": "the conduction band's bottom", "reaction": "v_S(-2) + v_S(-2) → v_S–v_S(-2) + 2 e⁻", "binding_eV": {"HSE06": 0.33}}], "between_neutral_defects_in_HSE06": {"binding_eV": {"HSE06": 0.35}, "with_their_carriers_in_the_crystal": []}}, "stable_charges_in_HSE06": [4, 2, 0, -2], "charge_transition_levels": [{"transition": "(+4/+2)", "above_valence_band_eV": {"HSE06": 0.58, "r2SCAN": 0.16, "r2SCAN_in_the_large_cell": 0.17}, "below_conduction_band_in_HSE06_eV": 2.79}, {"transition": "(+2/0)", "above_valence_band_eV": {"HSE06": 1.65, "r2SCAN": 1.18, "r2SCAN_in_the_large_cell": 1.17}, "below_conduction_band_in_HSE06_eV": 1.73}, {"transition": "(0/-2)", "above_valence_band_eV": {"HSE06": 2.88, "r2SCAN": 2.32, "r2SCAN_in_the_large_cell": 2.32}, "below_conduction_band_in_HSE06_eV": 0.5}], "levels_of_metastable_charges_between": [{"transition": "(+4/+3)", "above_valence_band_eV": {"HSE06": 0.84, "r2SCAN": 0.38}, "below_conduction_band_in_HSE06_eV": 2.54}, {"transition": "(+3/+2)", "above_valence_band_eV": {"HSE06": 0.32, "r2SCAN": -0.06}, "below_conduction_band_in_HSE06_eV": 3.05}, {"transition": "(+2/+1)", "above_valence_band_eV": {"HSE06": 2.1, "r2SCAN": 1.64}, "below_conduction_band_in_HSE06_eV": 1.27}, {"transition": "(+1/0)", "above_valence_band_eV": {"HSE06": 1.19, "r2SCAN": 0.72}, "below_conduction_band_in_HSE06_eV": 2.18}, {"transition": "(0/-1)", "above_valence_band_eV": {"HSE06": 2.92, "r2SCAN": 2.43, "r2SCAN_in_the_large_cell": 2.4}, "below_conduction_band_in_HSE06_eV": 0.45}, {"transition": "(-1/-2)", "above_valence_band_eV": {"HSE06": 2.83, "r2SCAN": 2.21, "r2SCAN_in_the_large_cell": 2.24}, "below_conduction_band_in_HSE06_eV": 0.54}], "parts_alone": {"v_S": {"stable_charges_in_HSE06": [2, 0, -1, -2], "charge_transition_levels": [{"transition": "(+2/0)", "above_valence_band_eV": {"HSE06": 1.62, "r2SCAN": 1.17, "r2SCAN_in_the_large_cell": 1.16}, "below_conduction_band_in_HSE06_eV": 1.75}, {"transition": "(0/-1)", "above_valence_band_eV": {"HSE06": 3.1, "r2SCAN": 2.51, "r2SCAN_in_the_large_cell": 2.51}, "below_conduction_band_in_HSE06_eV": 0.27}, {"transition": "(-1/-2)", "above_valence_band_eV": {"HSE06": 3.14, "r2SCAN": 2.54, "r2SCAN_in_the_large_cell": 2.55}, "below_conduction_band_in_HSE06_eV": 0.24}], "levels_of_metastable_charges_between": [{"transition": "(+2/+1)", "above_valence_band_eV": {"HSE06": 2.04, "r2SCAN": 1.58, "r2SCAN_in_the_large_cell": 1.58}, "below_conduction_band_in_HSE06_eV": 1.34}, {"transition": "(+1/0)", "above_valence_band_eV": {"HSE06": 1.2, "r2SCAN": 0.76, "r2SCAN_in_the_large_cell": 0.75}, "below_conduction_band_in_HSE06_eV": 2.17}]}}, "states": [{"method": "HSE06", "charge": 4, "stable_for_fermi_levels_eV": [0.0, 0.58], "net_spin_μB": 0, "structure": "One Zn lies between the sites, with 2 S at 2.13 Å. A 4-fold site of S is empty, 3.05 Å from the Zn. A 4-fold site of S is empty, 3.02 Å from the Zn. A 4-fold site of Zn is empty, 1.02 Å from the Zn.", "energy_eV": {"HSE06": 1807.789}, "of_which_Kumagai_Oba_correction_eV": 1.783, "nearest_atoms": ["Zn 1.44 0.01 -0.01", "S 1.83 -1.48 -1.48", "S 1.83 1.48 1.48", "Zn 0.76 -3.04 3.04", "Zn -2.61 0.31 3.07", "Zn -2.61 -3.07 -0.31", "Zn -2.61 3.06 0.32", "Zn -2.61 -0.32 -3.06", "Zn 0.76 3.03 -3.03"]}, {"method": "HSE06", "charge": 3, "stable_for_fermi_levels_eV": null, "net_spin_μB": 1, "structure": "A 4-fold site of S is empty. A 4-fold site of S is empty. The two empty sites are 3.81 Å apart. Its largest moments, in μB, are 0.46 on Zn and 0.14 on Zn.", "energy_eV": {"HSE06": 1808.628}, "of_which_Kumagai_Oba_correction_eV": 0.922}, {"method": "HSE06", "charge": 2, "stable_for_fermi_levels_eV": [0.58, 1.65], "net_spin_μB": 0, "structure": "One Zn lies between the sites, with 2 S at 2.41 to 2.47 Å and 2 Zn at 2.74 to 2.78 Å. A 4-fold site of S is empty, 3.16 Å from the Zn. A 4-fold site of S is empty, 1.49 Å from the Zn. A 4-fold site of Zn is empty, 1.04 Å from the Zn.", "energy_eV": {"HSE06": 1808.951}, "of_which_Kumagai_Oba_correction_eV": 0.341, "nearest_atoms": ["Zn 0.56 0.62 -0.46", "Zn -1.61 2.32 -0.07", "S 1.86 -1.38 -1.12", "S 1.95 1.12 1.43", "Zn 0.65 2.49 -2.46", "Zn -2.14 -0.38 -2.77", "Zn -2.28 0.11 3.16", "Zn 1.03 -3.22 3.18", "Zn -2.28 -3.26 -0.17"]}, {"method": "HSE06", "charge": 1, "stable_for_fermi_levels_eV": null, "net_spin_μB": 1, "structure": "A 4-fold site of S is empty. A 4-fold site of S is empty. The two empty sites are 3.81 Å apart. Of the host's other atoms, these have drawn together: Zn–Zn from 3.81 to 2.86 Å and Zn–Zn from 3.81 to 2.86 Å. Its largest moments, in μB, are 0.25 on Zn, 0.25 on Zn and 0.11 on Zn.", "energy_eV": {"HSE06": 1811.051}, "of_which_Kumagai_Oba_correction_eV": 0.037}, {"method": "HSE06", "charge": 0, "stable_for_fermi_levels_eV": [1.65, 2.88], "net_spin_μB": 0, "structure": "A 4-fold site of S is empty. A 4-fold site of S is empty. The two empty sites are 3.81 Å apart. Of the host's other atoms, these have drawn together: Zn–Zn from 3.81 to 2.89 Å, Zn–Zn from 3.81 to 2.69 Å, Zn–Zn from 3.81 to 2.89 Å, Zn–Zn from 3.81 to 2.85 Å and Zn–Zn from 3.81 to 2.87 Å.", "energy_eV": {"HSE06": 1812.242}, "of_which_Kumagai_Oba_correction_eV": 0, "nearest_atoms": ["Zn 1.20 0.59 -0.76", "Zn -1.05 -0.45 2.46", "Zn -1.08 -2.45 0.41", "Zn 0.96 -2.47 2.47", "Zn -1.06 0.14 -2.51", "Zn 1.23 2.52 -2.62", "Zn -1.51 2.83 0.19"], "next_state_found": {"method": "HSE06", "higher_by_eV": {"HSE06": 0.04}, "net_spin_μB": 0, "structure": "A 4-fold site of S is empty. A 4-fold site of S is empty. The two empty sites are 3.81 Å apart. Of the host's other atoms, these have drawn together: Zn–Zn from 3.81 to 2.88 Å, Zn–Zn from 3.81 to 2.88 Å, Zn–Zn from 3.81 to 2.88 Å, Zn–Zn from 3.81 to 2.88 Å and Zn–Zn from 3.81 to 2.88 Å."}}, {"method": "HSE06", "charge": -1, "stable_for_fermi_levels_eV": null, "net_spin_μB": 1, "structure": "A 4-fold site of S is empty. A 4-fold site of S is empty. The two empty sites are 3.81 Å apart. Of the host's other atoms, these have drawn together: Zn–Zn from 3.81 to 2.86 Å and Zn–Zn from 3.81 to 2.87 Å. Its largest moments, in μB, are 0.32 on Zn, 0.11 on Zn and 0.10 on Zn.", "energy_eV": {"HSE06": 1815.162}, "of_which_Kumagai_Oba_correction_eV": 0.222}, {"method": "HSE06", "charge": -2, "stable_for_fermi_levels_eV": [2.88, 3.37], "net_spin_μB": 0, "structure": "A 4-fold site of S is empty. A 4-fold site of S is empty. The two empty sites are 3.81 Å apart. Of the host's other atoms, these have drawn together: Zn–Zn from 3.81 to 2.60 Å, Zn–Zn from 3.81 to 2.59 Å, Zn–Zn from 3.81 to 2.73 Å, Zn–Zn from 3.81 to 2.89 Å and Zn–Zn from 3.81 to 2.89 Å, and 1 more pairs.", "energy_eV": {"HSE06": 1817.995}, "of_which_Kumagai_Oba_correction_eV": 0.706, "nearest_atoms": ["Zn 0.81 0.09 2.03", "Zn 0.82 -2.05 -0.10", "Zn 1.02 2.48 0.42", "Zn 1.02 -0.42 -2.48", "Zn -0.89 -2.38 -2.53", "Zn -0.89 2.54 2.38", "Zn -1.01 -0.23 0.21"]}], "search": {"charges_tried": [-4, -3, -2, -1, 0, 1, 2, 3, 4, 5, 6], "r2SCAN_relaxations_in_the_small_cell": 379, "r2SCAN_relaxations_in_the_main_cell": 62, "HSE06_relaxations": 26}, "host_crystal": {"lattice": "relaxed in r²SCAN", "primitive_cell_Å": ["2.6945 -2.6945 0.0000", "-2.6945 0.0000 -2.6945", "2.6945 2.6945 0.0000"], "atoms_Å": ["Zn 0.0000 0.0000 0.0000", "S 1.3472 -1.3472 -1.3472"], "static_permittivity_in_r2SCAN_xx_yy_zz": [8.5, 8.5, 8.5], "supercells": {"small": {"atoms": 64, "nearest_image_Å": 10.8}, "main": {"atoms": 216, "nearest_image_Å": 16.2, "matrix": [[-3, 0, 3], [-3, 0, -3], [-3, -6, -3]], "k_point": [0.23, -0.23, -0.25]}, "large": {"atoms": 512, "nearest_image_Å": 21.6}}}, "notes_on_the_results": {"notes_with_values_in_HSE06_unless_they_name_another_method": ["No state of v_S–v_S(+5) was found, as each relaxation that ended had changed it into other defects or distorted the whole cell."]}, "run_times": ["search of many r²SCAN relaxations, four at a time, in the small cell, 14 runs (62 to 63 atoms): 308 to 1,358 s each on 16 vCPUs (AMD EPYC, Intel Xeon).", "r²SCAN relaxation, in the main cell, 63 runs: 4 to 17 s each on one H100.", "HSE06 band edges, in the primitive cell (2 atoms): 10 s on 32 vCPUs (AMD EPYC).", "r²SCAN band edges, in the primitive cell, 2 runs (2 atoms): 5 to 21 s each on 32 vCPUs (AMD EPYC).", "HSE06 relaxation, in the main cell, 27 runs: 10 to 43 s each on one H100.", "r²SCAN relaxation, in the large cell, 6 runs: 10 to 29 s each on one H100."]}